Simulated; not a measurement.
{"formula": "Sc3Ni8Bi", "space_group": "P3m1", "property": "electric field gradients and quadrupole couplings", "method": {"name": "r²SCAN", "program": "our DFT code", "known_error": "In our tests on 74 crystals, none a known magnet or with a U, 83 quadrupole couplings lay typically 10% from the measured ones, but small ones can be far off, and in four salts with nearly degenerate d orbitals Fe's Mössbauer splittings were mostly 1.6 to 3 times too large."}, "notes": ["The gradients are for atoms at rest. Vzz is the tensor's principal value of largest size. A coupling is the size of eQVzz/h, for the isotope's tabulated quadrupole moment Q (Stone, IAEA, INDC(NDS)-0833, 2021, and for Bi arXiv:2503.19488). A site's number counts its element's sites in the structure's order. The gradients are calculated with harder PAW data than usual, which can change the gradients at elements other than Bi by about a tenth.", "Spin–orbit coupling is left out, which can move the gradients at and beside Bi. In our tests it moved some heavy elements' by next to nothing, and Bi's in Bi₂Se₃ by over half.", "The gradient at Ni1, Ni2, Ni3 and Ni4 is less sure than the known error says. In our repeats of gradients over 0.3 × 10²¹ V/m² that passed our other checks, our DFT code's and VASP's sizes differed by over a quarter at 17 of 48 sites of Ni and 12 of 44 of Ir, against 4% of all others.", "The gradients are those of the magnetic state, whose order, uneven filling of the orbitals or slight distortion can give a site a gradient or an asymmetry that the structure's symmetry forbids. Where it makes a site's atoms differ, the largest is given. An NQR line leaves out the hyperfine field of that order, which would split it."], "caution": "The crystal's structure or ground state is in some doubt; see the notes after the results.", "values": {"sites": {"Sc1": {"Vzz_1e21_V_per_m2": 0.08, "asymmetry": 0.0, "isotope": "45Sc", "quadrupole_coupling_size_MHz": 0.416, "highest_NQR_line_MHz": 0.089}, "Sc2": {"Vzz_1e21_V_per_m2": -0.66, "asymmetry": 0.0, "isotope": "45Sc", "quadrupole_coupling_size_MHz": 3.52, "highest_NQR_line_MHz": 0.754}, "Sc3": {"Vzz_1e21_V_per_m2": 0.63, "asymmetry": 0.0, "isotope": "45Sc", "quadrupole_coupling_size_MHz": 3.33, "highest_NQR_line_MHz": 0.714}, "Ni1": {"Vzz_1e21_V_per_m2": -0.89, "asymmetry": 0.0, "isotope": "61Ni", "quadrupole_coupling_size_MHz": 3.47, "highest_NQR_line_MHz": 1.74}, "Ni2": {"Vzz_1e21_V_per_m2": -2.36, "asymmetry": 0.0, "isotope": "61Ni", "quadrupole_coupling_size_MHz": 9.26, "highest_NQR_line_MHz": 4.63}, "Ni3": {"Vzz_1e21_V_per_m2": -4.48, "asymmetry": 0.21, "isotope": "61Ni", "quadrupole_coupling_size_MHz": 17.5, "highest_NQR_line_MHz": 8.83}, "Ni4": {"Vzz_1e21_V_per_m2": -4.74, "asymmetry": 0.22, "isotope": "61Ni", "quadrupole_coupling_size_MHz": 18.6, "highest_NQR_line_MHz": 9.36}, "Bi": {"Vzz_1e21_V_per_m2": -4.08, "asymmetry": 0.0, "Vzz_axis": "along c (towards a neighbouring Sc)", "isotope": "209Bi", "quadrupole_coupling_size_MHz": 41.7, "highest_NQR_line_MHz": 6.94}}}, "structure": {"cell": {"a": 4.891, "c": 7.981}, "sites": [["Sc", "1a", 0, 0, 0], ["Sc", "1a", 0, 0, 0.3763], ["Sc", "1b", "1/3", "2/3", 0.513], ["Ni", "1c", "2/3", "1/3", 0.432], ["Ni", "1c", "2/3", "1/3", 0.938], ["Ni", "3d", 0.4999, 0.5001, 0.1934], ["Ni", "3d", 0.8334, 0.1666, 0.6775], ["Bi", "1b", "1/3", "2/3", 0.8836]], "relaxed_in": "r²SCAN", "starting_structure": "a calculated one from the Alexandria database"}, "ground_state": {"method": "r²SCAN", "program": "our DFT code", "energy_above_hull_meV_per_atom": 105, "magnetic_order": "antiferromagnetic", "kind_of_order_is_decided_in_this_method": false}, "notes_on_the_results": {"notes": ["By Löwdin's projections, Bi's p orbital along the axis of Vzz holds 1.25 electrons, and the two across it 1.24 each on average. These counts move charge from anions to cations, so they compare only between sites with like neighbours, and to about 0.03 electron. In our tests an imbalance of under 0.2 electron followed the gradient poorly.", "At Sc1, Sc2, Sc3, Ni1, Ni2, Ni3 and Ni4, a coarser mesh of k-points may change the gradient by up to a quarter, or by 0.04 × 10²¹ V/m² where it is small.", "The remaining notes are on the crystal's structure and ground state.", "The magnetic order is undecided, since the lowest states are too close to rank with confidence. DFT often gives a metal weak moments that the real one lacks, so this one's may not be real."]}, "run_times": {"this_property": ["Our DFT code, r²SCAN single point with electric field gradients, 2 runs (24 atoms, spin-polarised, 800 eV cutoff): 9.2 min (400 k-points) and 16 min (676 k-points) on 16 vCPUs (Intel Xeon).", "Our DFT code, r²SCAN single point (24 atoms, 400 k-points, spin-polarised): 3.3 min on 16 vCPUs (Intel Xeon).", "Together these used 7.6 vCPU-hours."]}}